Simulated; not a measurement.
{"formula": "Ag2GeTe2S", "space_group": "Cmc2_1", "property": "point defect", "of": {"defect": "S on Ge's site"}, "method": {"name": "r²SCAN+rVV10 supercell at one k-point, searched from several starting structures in PBEsol, corrected for its size, and set against HSE06's band edges", "program": "VASP 6.6.1, with our DFT code for the band edges and the permittivity, and pydefect 0.10.1 for the correction"}, "notes": ["Each charge's spin was chosen at a k-point that splits degenerate levels, and in PBEsol unless another came close there, so a higher one may be the true one. Only the nearest neighbours are listed, so longer bonds may be left out.", "The remaining notes are on the crystal's structure and ground state.", "r²SCAN+rVV10 puts Cu's and Ag's filled d levels too high, so such a compound's gap is typically 0.6 to 1.1 eV too narrow, and can close."], "caution": "Some of these results are doubtful; see the notes after them.", "structure": {"cell": {"a": 13.102, "b": 7.352, "c": 6.824}, "sites": [["Ag", "8b", 0.1386, 0.1679, 0], ["Ge", "4a", 0, 0.355, 0.4977], ["Te", "8b", 0.1633, 0.1932, 0.3988], ["S", "4a", 0, 0.3616, 0.8517]], "relaxed_in": "r²SCAN+rVV10", "starting_structure": "a calculated one from the Alexandria database"}, "values": {"host_band_gap_eV": 0.68, "stable_charges": [0, -1, -2], "further_charges_may_be_stable": true, "transition_levels": [{"charges": "0/-1", "above_valence_band_eV": null, "below_conduction_band_eV": null}, {"charges": "-1/-2", "above_valence_band_eV": 0.55, "below_conduction_band_eV": 0.13}], "formation_energy_with_fermi_level_at_valence_band_top_eV": {"0": 1.97, "-1": 2.03, "-2": 2.58}, "formation_energy_with_fermi_level_in_mid_gap_eV": 1.69, "growth_for_these_energies": {"favours_the_defect": "most", "chemical_potentials_from_elements_at_0_K_eV": {"S": -0.53, "Ge": -0.14}, "in_equilibrium_with": ["the phases into which the crystal would decompose, in its place", "elemental Te", "solid GeS₂ from the Materials Project", "solid GeTe from Alexandria"]}, "unpaired_electrons": {"0": null, "-1": 1, "-2": 0}}, "ground_state": {"method": "r²SCAN+rVV10", "program": "our DFT code", "energy_above_hull_meV_per_atom": 59, "magnetic_order": "none"}, "notes_on_the_results": {"notes": ["Charges from +2 to −2 were calculated, in a supercell of 48 atoms whose images lie 10.0 Å apart. There, at one mean-value k-point, away from Γ, VASP relaxed 21 defect structures with PBEsol, and then, with r²SCAN+rVV10, the best at each charge that the defect held. A relaxation stops, often at its first step in the second functional, once it is predicted to gain under 4 meV more in the first or 8 meV in the second, and that gain is counted. One that runs out of steps may have up to 50 meV left. The size correction (after Kumagai and Oba) uses a static permittivity of 12.4 to 16.2 by axis, from our DFT code's perturbation theory with r²SCAN. That functional gives this crystal a direct gap of only 0.48 eV, so the permittivity is a rough one, from a coarse k-mesh that avoids the points of high symmetry.", "Aligned by the mean electrostatic potential, HSE06's valence-band top lies 0.29 eV below r²SCAN+rVV10's, and its conduction-band bottom 0.16 eV above r²SCAN+rVV10's, whose gap is 0.23 eV with the supercell's settings. These values leave out spin–orbit coupling, which narrows the ground state's gap by 0.03 eV. Unless it is said below, a deep level stays put while those edges move, so its depth changes by that edge's shift.", "At a charge of 0 and −1 the hole has a wide orbital made of the band's own states, so that hole's energy is counted from the valence-band top, and moves with it from r²SCAN to HSE06. It isn't clear whether one of its orbitals shifts with a band edge from r²SCAN to HSE06, which leaves its donor level and its acceptor level unsettled.", "At a charge of 0, it has 2 Te at 2.44 Å, 1 Ag at 2.91 Å and 1 S at 2.95 Å, where Ge had 2 S at 2.31 to 2.42 Å and 2 Te at 2.54 Å (of which 1 S is now 3.88 Å away), and lies 1.7 Å off the site. At a charge of −1, with one unpaired electron and 47% of the atoms' spin on one S and two Te, it has 2 Te at 2.45 Å and 2 Ag at 2.87 to 2.92 Å, where Ge had 2 S at 2.31 to 2.42 Å and 2 Te at 2.54 Å (of which 2 S are now 2.98 to 3.97 Å away), and lies 1.8 Å off the site. At a charge of −2, it has 2 Te at 2.46 Å and 1 S at 2.80 Å, where Ge had 2 S at 2.31 to 2.42 Å and 2 Te at 2.54 Å (of which 1 S is now 3.19 Å away), and lies 0.8 Å off the site, and one S atom has moved 0.7 Å away from the defect's site.", "These energies put the crystal 59 meV per atom above its competing phases of other formulas, so it is taken as level with them, which narrows the chemical potentials' range or fixes them.", "The spin isn't settled, since with two unpaired electrons the charge of 0 lies only about 0.14 eV higher than with none. That near the conduction-band bottom, and at so high a charge, (−1/−2) may not lie in the gap at all, given the error of the correction for the cell's size.", "The charge +1 would be stable if its energy weren't taken to move with the valence-band top from r²SCAN to HSE06. In our runs HSE06 gave about two thirds of such defects a positive charge, so any level near that band may be wrong, and +1 may be stable.", "These numbers aren't settled, and are only for information. With the Fermi level at the valence-band top, the formation energy came out at 2.56 eV at a charge of +2. Counted from the valence-band top, the runs put the level (0/−1) at 0.06 eV.", "With the Fermi level at the valence-band top, the formation energy is 2.20 eV at a charge of +1. By these runs that charge is never stable, and in a larger cell the defect may not keep it.", "No growth is in equilibrium with so unstable a crystal. Its own atoms' chemical potentials are on average 0.06 eV higher than those that are used, and one element's may be many times that, which would shift the formation energies, but not the levels."], "on_the_method": {"known_error": "This sort of defect wasn't checked systematically, but donors' levels deeper than 0.1 eV were 0.4 eV from measured ones on average, and anion vacancies' 0.6 eV; formation energies were 0.5 eV off for Schottky and Frenkel pairs, nearly all in halides, and a like calculation of neutral oxygen vacancies was 0.8 eV off."}}, "run_times": {"this_property": ["Our DFT code, r²SCAN single point, 2 runs (12 atoms): 17 s (36 k-points) and 28 s (120 k-points) on 4 vCPUs (AMD EPYC).", "Our DFT code, r²SCAN single point with band energies, 2 runs (12 atoms, 72 k-points): 29 s (bands at 22 k-points) and 3.0 min (bands at 86 k-points) on 4 vCPUs (AMD EPYC).", "Our DFT code, HSE06 single point with band energies, 2 runs (12 atoms, 48 k-points): 3.8 min (bands at 4 k-points) and 3.8 min (bands at 5 k-points) on 16 vCPUs (AMD EPYC).", "Our DFT code, HSE06 single point (12 atoms, 48 k-points): 2.4 min on 16 vCPUs (AMD EPYC).", "Our DFT code, r²SCAN single point with band energies (12 atoms, 64 k-points, bands at 4 k-points): 19 s on 4 vCPUs (AMD EPYC).", "Our DFT code, r²SCAN DFPT permittivity and Born charges with their ground state (12 atoms, 36 k-points): 4.6 min on 16 vCPUs (AMD EPYC).", "Our DFT code, r²SCAN DFPT Γ-point phonons with their ground state (12 atoms, 36 k-points): 36 min on 16 vCPUs (AMD EPYC).", "pydefect, finite-size charge corrections, 19 runs: 2 to 3 s each on 4 vCPUs, summing to 42 s.", "Its runs, timed or not, include those on the perfect crystal, and any on an element, but not those behind its hull of competing phases."]}}